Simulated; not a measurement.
{"formula": "ScAlTeO6", "space_group": "P-31c", "property": "electronic permittivity and Born charges", "method": {"name": "HSE06 perturbation theory, with the ions held, on the structure from r²SCAN", "program": "dft", "known_error": "In our tests of HSE06 on 19 crystals without moments, the electronic permittivity was typically 2% from the measured one, and at worst 35% too low."}, "notes": ["The indices and the reflectance, at normal incidence, hold well below the gap and above the vibrations, and the polarisability is by Clausius and Mossotti's relation. A single permittivity is a mean over directions, and the single index and the reflectance follow from the mean electronic permittivity. The principal indices are listed lowest first, and the birefringence is their spread.", "Tensors have x along a and y in the plane of a and b, and a Born tensor is that of the atom at its site's listed position, with a row for each direction of the field.", "The structure's stability wasn't tested in HSE06.", "The values leave out spin–orbit coupling.", "The remaining notes are on the crystal's structure and ground state.", "The gap in r²SCAN is typically 20 to 30% too narrow, by our tests."], "values": {"electronic_permittivity": 3.62, "refractive_index": 1.9, "principal_refractive_indices": [1.865, 1.921, 1.921], "birefringence": 0.056, "reflectance_below_the_gap": 0.097, "electronic_polarisability_Å3_per_formula_unit": 10.8, "electronic_permittivity_tensor": [[3.69, 0, 0], [0, 3.69, 0], [0, 0, 3.48]], "born_charges_e": [{"site": "Sc", "mean": 4.18, "tensor": [[3.98, -0.49, 0], [0.49, 3.98, 0], [0, 0, 4.56]]}, {"site": "Al", "mean": 3.0, "tensor": [[3.35, 0, 0], [0, 3.35, 0], [0, 0, 2.29]]}, {"site": "Te", "mean": 5.17, "tensor": [[5.37, 0, 0], [0, 5.37, 0], [0, 0, 4.77]]}, {"site": "O", "mean": -2.06, "tensor": [[-2.24, 0.11, 0.48], [0.12, -1.99, -0.54], [0.56, -0.59, -1.94]]}]}, "structure": {"cell": {"a": 4.957, "c": 9.149}, "sites": [["Sc", "2b", 0, 0, 0], ["Al", "2c", "1/3", "2/3", 0.25], ["Te", "2d", "2/3", "1/3", 0.25], ["O", "12i", 0.0026, 0.355, 0.1361]], "relaxed_in": "r²SCAN", "starting_structure": "a calculated one from the Alexandria database"}, "ground_state": {"method": "r²SCAN", "program": "dft", "energy_above_hull_meV_per_atom": 24, "magnetic_order": "none"}, "run_times": {"this_property": ["HSE06 single point (18 atoms, 18 k-points): 13 s on 16 vCPUs (Intel Xeon).", "HSE06 DFPT permittivity and Born charges with their ground state (18 atoms, 18 k-points, further k-points of its own for the field's response): 52 s on 16 vCPUs (Intel Xeon).", "Together these used 17 vCPU-minutes."]}}